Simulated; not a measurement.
{"formula": "MnNi5Rh2", "space_group": "Pbam", "property": "relaxed structure and formation energy", "method": {"name": "r²SCAN", "program": "dft", "known_error": "On magnetic metals in our tests, it missed measured formation enthalpies by 0.08 eV per atom and volumes by 2% on average. Its competing phases and elements may have used any of our builds. Put on one zero, their energies agreed within 0.13 meV per atom in nine of ten, but about one magnetic run in fifty ended in another state."}, "notes": ["A learned potential took the relaxation's first steps, and DFT finished it. No distortion of lower symmetry was looked for, except any that an order of spins or orbitals brings, so the crystal may be unstable against one.", "The hull is built from a list of measured and predicted phases of these elements, in the same method. Most of those were relaxed by a learned potential and then loosely by DFT, which in a few left the potential's cell as it was.", "In our tests the cohesive energies of 22 transition metals missed by 0.4 eV per atom on average, and a compound carries its elements' errors in proportion.", "The states at the Fermi level are averaged over about 0.1 eV.", "A label such as Ni1 counts that element's sites, in the structure's order.", "The formation energy is relative to antiferromagnetic δ-Mn (lower in r²SCAN than its usual form), ferromagnetic fcc Ni and fcc Rh.", "Our list of phases has no other structure of this formula, so none was compared.", "r²SCAN can give a metal moments that are too large, or that the real one lacks, and can choose the wrong order."], "values": {"formation_energy_eV_per_atom": -0.06, "energy_above_hull_meV_per_atom": 49, "cohesive_energy_eV_per_atom": 4.73, "band_gap_eV": 0.0, "states_at_fermi_level_per_eV_per_atom": 1.04, "unenhanced_sommerfeld_coefficient_mJ_per_K2_per_mol_of_atoms": 2.44, "density_g_per_cm3": 9.7, "volume_Å3_per_atom": 11.86, "magnetic_order": "ferromagnetic", "kind_of_order_is_decided_in_this_method": true, "net_moment_μB_per_formula_unit": 8.97, "dimensions_of_bonding": 3, "is_polar": false, "nearest_neighbours_Å": {"Ni–Rh": 2.52, "Ni–Ni": 2.55, "Mn–Ni": 2.56}, "neighbours": {"Mn": "8 Ni (2 at 2.56, 4 at 2.57 and 2 at 2.58 Å) and 4 Rh at 2.58 Å [cuboctahedron]", "Ni1": "6 Ni (4 at 2.55 and 2 at 2.57 Å), 4 Rh at 2.56 Å and 2 Mn at 2.56 Å [cuboctahedron]", "Ni2": "4 Rh (2 at 2.52 and 2 at 2.56 Å), 7 Ni (4 at 2.55, 2 at 2.56 and 1 at 2.57 Å) and 1 Mn at 2.58 Å [cuboctahedron]", "Ni3": "4 Rh at 2.52 to 2.61 Å, 6 Ni at 2.55 Å and 2 Mn at 2.57 Å [cuboctahedron]", "Rh": "10 Ni at 2.52 to 2.61 Å and 2 Mn at 2.58 Å [cuboctahedron]"}, "shortest_distances_of_other_pairs_Å": {"Rh–Rh": 3.59, "Mn–Mn": 3.59}, "lowest_mixture_of_other_formulas": [{"formula": "MnNi3", "space_group": "Pm-3m", "share_of_atoms": 0.357, "formation_energy_eV_per_atom": -0.203, "structure_is_from": "the Materials Project"}, {"formula": "Ni", "share_of_atoms": 0.357}, {"formula": "MnRh7", "space_group": "Fm-3m", "share_of_atoms": 0.286, "formation_energy_eV_per_atom": -0.129, "structure_is_by_analogy": true}], "energy_above_that_mixture_meV_per_atom": 49}, "structure": {"cell": {"a": 5.128, "b": 10.299, "c": 3.594}, "sites": [["Mn", "2a", 0, 0, 0], ["Ni", "2c", 0, 0.5, 0], ["Ni", "4g", 0.0031, 0.2501, 0], ["Ni", "4h", 0.2457, 0.626, 0.5], ["Rh", "4h", 0.2536, 0.8721, 0.5]], "relaxed_in": "r²SCAN", "before_relaxation": {"source": "a calculated one from the Alexandria database", "space_group": "Pbam", "cell": {"a": 5.175, "b": 10.361, "c": 3.606}, "sites": [["Mn", "2a", 0, 0, 0], ["Ni", "2c", 0, 0.5, 0], ["Ni", "4g", 0.0065, 0.2489, 0], ["Ni", "4h", 0.2427, 0.6259, 0.5], ["Rh", "4h", 0.2463, 0.8738, 0.5]]}}, "run_times": {"relaxation_and_ground_state": ["The learned potential PET-OMat, first guess at the structure, which DFT may not use (16 atoms): 7 s on 4 vCPUs (AMD EPYC).", "r²SCAN single point, 2 runs (16 atoms, spin-polarised): 26 s (60 k-points) and 40 s (160 k-points, light settings) on 4 vCPUs (Intel Xeon).", "r²SCAN single point, 13 runs (spin-polarised): from 6 s (16 atoms, 180 k-points, light settings) to 2.5 min (32 atoms, 256 k-points) on 16 vCPUs, summing to 9.7 min.", "r²SCAN relaxation, 3 runs (spin-polarised): from 33 s (16 atoms, 216 k-points, 5 steps) to 4.2 min (32 atoms, 108 k-points, 5 steps) on 16 vCPUs (Intel Xeon), summing to 5.6 min.", "r²SCAN single point, with its SCF unconverged (32 atoms, 96 k-points, spin-polarised, light settings): 15 min on 16 vCPUs (Intel Xeon).", "r²SCAN single point (32 atoms, 96 k-points, spin-polarised, light settings): 14 min on 32 vCPUs (Intel Xeon).", "r²SCAN single point, 2 runs (spin-polarised, light settings): 5.5 min (32 atoms, 105 k-points) and 17 min (64 atoms, 48 k-points) on 16 vCPUs.", "r²SCAN single point with band energies (16 atoms, 448 k-points, bands at 228 k-points, spin-polarised): 71 s on 16 vCPUs (Intel Xeon).", "Together these used 22 vCPU-hours."]}}